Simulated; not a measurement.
{"formula": "BiF5", "space_group": "I4/m", "property": "point defect", "of": {"defect": "S on F's site", "site_is_one_of": [["F", "2b", 0, 0, 0.5], ["F", "8h", 0.1019, 0.2955, 0]]}, "method": {"name": "r²SCAN+rVV10 supercell at one k-point, searched from several starting structures in PBEsol, corrected for its size, and set against HSE06's band edges", "program": "VASP 6.6.1, with our DFT code for the band edges and the permittivity, and pydefect 0.10.1 for the correction", "known_error": "Twenty-four acceptors' levels were 0.26 eV from measured ones on average, and mostly too deep; formation energies were 0.5 eV off for Schottky and Frenkel pairs, nearly all in halides, and a like calculation of neutral oxygen vacancies was 0.8 eV off."}, "notes": ["Charges from +3 to −1 were calculated, in a supercell of 60 atoms whose images lie 9.9 Å apart. There, at one mean-value k-point, away from Γ, VASP relaxed 15 defect structures with PBEsol, and then, with r²SCAN+rVV10, the best at each charge that the defect held. A relaxation stops, often at its first step in the second functional, once it is predicted to gain under 4 meV more in the first or 8 meV in the second, and that gain is counted. One that runs out of steps may have up to 50 meV left. The size correction (after Kumagai and Oba) uses a static permittivity of 4.3 to 12.9 by axis.", "The band edges are HSE06's, by our DFT code, 4.1 eV apart. Aligned by the mean electrostatic potential, HSE06's valence-band top lies 1.08 eV below r²SCAN+rVV10's, and its conduction-band bottom 0.39 eV above r²SCAN+rVV10's, whose gap is 2.65 eV with the supercell's settings. These values leave out spin–orbit coupling, which widens the ground state's gap by 0.04 eV. Unless it is said below, a deep level stays put while those edges move, so its depth changes by that edge's shift.", "Only the nearest neighbours are listed, so longer bonds may be left out.", "The remaining notes are on the crystal's structure and ground state.", "The gap of a halide in r²SCAN+rVV10 is typically 25 to 35% too narrow, by our tests."], "caution": "The crystal's structure or ground state is in some doubt; see the notes after the results.", "values": {"stable_charges": null, "transition_levels": null, "formation_energy_with_fermi_level_at_valence_band_top_eV": null, "formation_energy_with_fermi_level_in_mid_gap_eV": null}, "structure": {"cell": {"a": 6.29, "c": 4.26}, "sites": [["Bi", "2a", 0, 0, 0], ["F", "2b", 0, 0, 0.5], ["F", "8h", 0.1019, 0.2955, 0]], "relaxed_in": "r²SCAN+rVV10", "starting_structure": "a measured one from the Crystallography Open Database"}, "ground_state": {"method": "r²SCAN+rVV10", "program": "our DFT code", "energy_above_hull_meV_per_atom": 0, "magnetic_order": "none"}, "notes_on_the_results": {"notes": ["The defect's levels aren't settled, since at a charge of +3, +2, +1, 0 and −1 the whole cell rearranged.", "The study goes on without counting those runs of the defect, so none of the numbers below is settled. That leaves no calculated state at a charge of +3, +2, 0 and −1, though one there may be stable. It may lie far lower, so any formation energy below may be far too high, and any charge beyond those that were calculated is a guess. As the Fermi level rises through the gap, the defect's charge goes from +1 to 0. (+1/0) isn't settled: at a charge of 0, a state that holds its electron may be missing. It isn't known whether the defect can turn negative.", "At a charge of +1, it has 2 F at 1.78 to 2.00 Å, where F had 2 Bi at 2.13 Å (of which 2 Bi are now 2.67 Å away), and lies 1.5 Å off the site.", "Formation energy, not settled: 12.80 eV with the Fermi level in mid-gap (10.74 eV at the valence-band top and 14.61 eV or less at the conduction-band bottom), with chemical potentials, counted from the elements at 0 K, of −10.13 eV for S and −0.60 eV for F, in equilibrium with solid BiF₃ from the Materials Project and solid SF₆ from the Materials Project. By these energies the crystal can't form from F₂ at 1000 K and 1 bar (−1.09 eV for F), so the growth that needs the least of that gas is taken, whether or not it is the best.", "At a charge of +3, +2, +1, 0 and −1 at least one starting structure didn't settle, or rearranged the whole cell, and is left out. It didn't settle on every site, so a lower one may have been missed. Not every starting structure settled in the search for a distortion that traps an electron at a charge of +1, so a lower state at a charge of 0 may have been missed.", "These further numbers aren't settled. States at a charge of +3, +2, +1, 0 and −1 aren't counted, since the whole cell rearranged. If they are counted, then by r²SCAN+rVV10's own states, at +3, +2, +1, 0 and −1, (+3/+2) lies 1.92 eV above the valence-band top, (+2/+1) lies 1.97 eV below the conduction-band bottom, (+1/−1) lies 1.14 eV below the conduction-band bottom, the metastable (+1/0) lies 0.83 eV below the conduction-band bottom and the uncounted state at a charge of 0 misses being stable by 0.31 eV. The formation energy in mid-gap is then 5.13 eV, under the conditions of growth that favour the defect most. At a charge of 0 the search for a trapped electron found one that is bound by 1.55 eV, but its level reached the gap's other edge, where this method can't follow it. The distortion that traps the electron costs 0.94 eV, so that its light would peak at 1.63 eV.", "The remaining notes are on the crystal's structure and ground state.", "Its volume ends 8% smaller than in the measured structure from which it began. The calculation leaves out thermal and zero-point expansion.", "Learned potentials relaxed some other structures of this formula and put them higher, and DFT didn't calculate them, so one may still be lower."]}, "run_times": {"this_property": ["Our DFT code, r²SCAN single point, 2 runs (6 atoms): 6 s (108 k-points) and 7 s (500 k-points) on 4 vCPUs (AMD EPYC).", "Our DFT code, r²SCAN single point with band energies, 3 runs (6 atoms): from 6 s (108 k-points, bands at 16 k-points) to 7 s (7×7×7 k-mesh, bands at 4 k-points) on 4 vCPUs (AMD EPYC), summing to 20 s.", "Our DFT code, HSE06 single point with band energies (6 atoms, 6×6×6 k-mesh, bands at 1 k-point): 26 s on 16 vCPUs (AMD EPYC).", "Our DFT code, r²SCAN DFPT Γ-point phonons, permittivity and Born charges with their ground state (6 atoms, 108 k-points, further k-points of its own for the field's response): 26 s on 4 vCPUs (AMD EPYC).", "pydefect, finite-size charge corrections, 24 runs: 2 to 4 s each on 4 vCPUs (AMD EPYC), summing to 65 s.", "Its runs, timed or not, include those on the perfect crystal, and any on an element, but not those behind its hull of competing phases."]}}